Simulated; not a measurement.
{"formula": "CaAgScTe3", "space_group": "C2/m", "property": "refractive index and optical absorption", "method": {"name": "r²SCAN+rVV10 by independent particles, moved to HSE06's gap, without excitons, local fields, phonons or spin–orbit coupling", "program": "dft", "known_error": "In our tests on 54 crystals with direct gaps over 1.2 eV, it missed the refractive index measured below the gap by 3% on average, while Abbe numbers were about a quarter too high, and absorption near the edge was often only half the measured."}, "notes": ["If p, d or f levels of Te form a band edge, spin–orbit coupling mixes them, which can brighten a weak or forbidden transition, though not one that parity forbids, and can shrink the spread between polarisations.", "The onsets share the error of HSE06's gap. In our tests on 80 compounds of Cu or Ag, HSE06 missed the measured gap by 0.35 eV on average, and was usually too narrow.", "Coordinates of k are in the reciprocal axes of the conventional cell.", "The remaining notes are on the crystal's structure and ground state.", "r²SCAN+rVV10 puts Cu's and Ag's filled d levels too high, so such a compound's gap is typically 0.6 to 1.1 eV too narrow, and can close.", "With spin–orbit coupling a gap in r²SCAN+rVV10 is usually too narrow, so it needn't be nearer the real one than the gap without."], "caution": "Some of these results are doubtful; see the notes after them.", "structure": {"cell": {"a": 18.925, "b": 4.193, "c": 8.724, "beta": 102.19}, "sites": [["Ag", "4i", 0.0408, 0, 0.7135], ["Ca", "4i", 0.3717, 0, 0.9283], ["Sc", "4i", 0.3357, 0, 0.4117], ["Te", "2a", 0, 0, 0], ["Te", "2d", 0, 0.5, 0.5], ["Te", "4i", 0.1748, 0, 0.3601], ["Te", "4i", 0.1883, 0, 0.8333]], "relaxed_in": "r²SCAN+rVV10", "starting_structure": "a calculated one from the Open Quantum Materials Database"}, "values": {"refractive_index_at_long_wavelengths": 3.11, "electronic_permittivity": 9.69, "refractive_index_at_589_nm": 3.96, "refractive_index_at_589_nm_by_polarisation": {"along b": 3.89, "at 11° from c": 3.85, "at 23° from a": 4.15}, "birefringence_at_long_wavelengths": 0.09, "birefringence_at_589_nm": 0.3, "abbe_number": null, "onset_of_direct_absorption_at_1_per_μm_eV": 1.49, "onset_above_band_gap_eV": 0.78, "onset_of_direct_absorption_at_10_per_μm_eV": 2.07, "direct_absorption_at_589_nm_per_μm": 12, "efficiency_of_an_ideal_solar_cell_0.5_μm_thick_by_direct_absorption_percent": 13.3}, "ground_state": {"method": "r²SCAN+rVV10", "program": "dft", "energy_above_hull_meV_per_atom": 63, "magnetic_order": "none"}, "notes_on_the_results": {"notes": ["Every transition is moved up by 0.42 eV, which makes the least direct gap 0.89 eV, as in HSE06. The band gap in HSE06 is 0.71 eV, and without phonons nothing is absorbed between the two.", "The transition across r²SCAN+rVV10's least direct gap, at the zone-boundary point k = (1, 0, 0), is weak: its Kane energy 2|p|²/m is 0.01 eV, as a mean over polarisations. The first transition at that point whose mean Kane energy is 1 eV or more lies 1.16 eV higher.", "Direct absorption that is under 1 per μm, but can still matter in a thick piece, begins at the least direct gap of 0.89 eV.", "Some polarisation reaches 1 per μm at 1.23 eV, and at 1.61 eV all of them do, a spread of 0.39 eV. The first polarisation lies along b and the last at 35° from a, 90° apart.", "Up to 8 eV, the mean ε₂, smoothed by 0.1 eV, has a peak of 12 at 2.9 eV.", "Light of 589 nm lies above the direct gap, so the index there is the real part of a complex one, which we haven't tested and which can change fast with the wavelength. The mean index rises by 0.0602 from 656 to 486 nm, for an Abbe number of 49.2, which doesn't count, since the crystal absorbs at or near those wavelengths.", "Sunlight (AM1.5G) offers 60.0 mA/cm² above the band gap of 0.71 eV, of which a film 500 nm thick on a mirror, with no reflection at its front, absorbs 34.2 by direct transitions. With only the radiative loss of a perfect absorber with that gap, a film's efficiency would be 13.3%.", "Spin–orbit coupling, which is left out, narrows the least direct gap by 0.05 eV, and may move the onsets by as much."]}, "run_times": {"this_property": ["HSE06 single point with band energies (12 atoms, 60 k-points, bands at 2 k-points): 29 s on 16 vCPUs (AMD EPYC).", "HSE06 single point (12 atoms, 60 k-points): 23 s on 16 vCPUs (AMD EPYC).", "r²SCAN+rVV10 single point with independent-particle optics (12 atoms, 108 k-points, 169 bands, k·p interpolation between the k-points): 40 s on 16 vCPUs (AMD EPYC).", "r²SCAN+rVV10 single point with independent-particle optics (12 atoms, 108 k-points, 1 k-point for the optics, 36 empty bands): 12 s on 16 vCPUs (AMD EPYC).", "Together these used 28 vCPU-minutes."]}}